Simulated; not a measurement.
{"title": "Co-reactant's ligand exchange, on α-cristobalite SiO₂(101) with 4.9 single silanols per nm²: first Ta(OEt)₅ monomer binds at O–H and loses OEt as EtOH; and in this step H₂O replaces the grafted group's OEt with OH, releasing EtOH", "sort": "co-reactant's ligand exchange", "process": "Steps of this sort occur in a co-reactant's half-cycle of atomic layer deposition. These molecules and this surface are one of many combinations that were calculated for comparison, and need not be a working process.", "equation": "O–Ta(OEt)₄* + H₂O → O–Ta(OH)(OEt)₃* + EtOH", "notation": "A star marks what is bound to the surface. The atoms before a grafted atom count the surface's hydrogens that its ligands have taken, and it may be bonded to more. OEt is ethoxo.", "surface": "α-cristobalite SiO₂(101) with 4.9 single silanols per nm², carrying the product of O–H* + Ta(OEt)₅ → O–Ta(OEt)₄* + EtOH. Its Ta atom is bonded to one O and one OH of the face's own", "molecules": ["Ta(OEt)₅, pentaethoxotantalum", "H₂O, water", "EtOH, ethanol"], "series": [{"series": "on α-cristobalite SiO₂(101) with 4.9 single silanols per nm²: first M(OEt)₅ binds at O–H and loses OEt as EtOH; and in this step H₂O replaces the grafted group's OEt with OH, releasing EtOH", "what_changes": "the central atom M", "here": "Ta"}, {"series": "on α-cristobalite SiO₂(101) with 4.9 single silanols per nm²: first TaL₅ binds at O–H and loses L as HL; and in this step H₂O replaces the grafted group's L with OH, releasing HL", "what_changes": "the ligand L", "here": "OEt"}, {"series": "on α-cristobalite SiO₂(101) with 4.9 single silanols per nm²: first Ta(OEt)₅ monomer binds at O–H and loses OEt as EtOH; and in this step HY replaces the grafted group's OEt with Y, releasing EtOH", "what_changes": "the molecule HY", "here": "H₂O"}, {"series": "on α-cristobalite SiO₂(101) with 4.9 single silanols per nm²: first Ta(OEt)₅ monomer binds at O–H and loses OEt as EtOH; and in this step H₂O replaces the grafted group's OEt with OH, releasing EtOH, with or without a helper, whose own adsorption counts in energies from the gas", "what_changes": "the helping molecule", "here": "none"}], "method": {"slab": "The slab was cut from the bulk crystal, with two sheets of tetrahedra. Its lowest layers are held at the bulk's places, and their cut bonds are capped with H. Its top was annealed with the learned potential PET-MAD-S 1.6, and r²SCAN+rVV10 then chose among several forms. The cell has r²SCAN+rVV10's own lattice constants. For this record DFT relaxed all but the 40 held atoms of the slab's 144 (TaSi₃₂C₈H₃₅O₆₈), in a periodic cell of 12.86 by 12.86 Å at 99° (1.63 nm²) that is 27.5 Å high. Any DFT that went into making the slab beforehand, as for its lattice constants, was done in our DFT code, another plane-wave PAW code.", "dft": "Plane-wave PAW DFT in VASP 6.6.1, with a cutoff of 500 eV, the Γ point alone, Gaussian smearing of 0.01 eV and a dipole correction. Each gas is one molecule in a box, at the same cutoff. The PAW datasets are VASP's C_GW_new, H_GW, O_GW_new, Si and Ta_sv_GW, whose projectors are applied in real space on slabs. Structures were converged on r²SCAN+rVV10's own forces, to 0.03 eV/Å unless a doubt says otherwise, by our optimiser, in which a learned potential only chooses the next point. Each energy is then a single point from a fresh start, with its total moment held at a whole number. Where a closed shell on a slab had orbitals that polarise easily, or a narrow gap, a start with opposed moments was tried too, and a triplet if that won, if the gap was narrow or, in r²SCAN+rVV10, if one atom had filled and empty levels close together. A molecule with a small gap was tried at other total moments. Other methods began from r²SCAN+rVV10's moments, and on a slab kept an open shell's total. The lowest state is given, and that search can miss a lower one. The values in HSE06-D3(BJ), rev-vdW-DF2 and RPBE are such single points on r²SCAN+rVV10's structures, and not those methods' own minima or saddles. RPBE has no dispersion term, so can put a state that dispersion binds, as it does a large adsorbed molecule, far too high. Short launches in RPBE start each run, seed its spins, and print the charges of r²SCAN+rVV10's orbitals, which they then hold still. Their energies and forces, of which VASP can warn, aren't used.", "search": "Paths were searched with the potential PET-MAD (PET-MAD-S 1.6, learned from r²SCAN without spin), with D3(BJ) added. From 12 choices of reacting atoms it relaxed 288 poses with the bonds half made, tried to climb from 35 of them to saddles, and drove the bonds from 20 other starts, and found 43 paths, repeats included. The choices were of these sorts: at the grafted Ta, with the molecule's hydrogen going straight to the OEt; at the grafted Ta, with the molecule's proton passed on by an OH bonded to one Si; at the grafted Ta, with the molecule's proton passed on by an OH bonded to one Si and one Ta. A second learned potential made 192 further searches for saddles and relaxed 200 poses of the adsorbed gas. 7 of the lowest paths were then tried in DFT. The record gives one that runs downhill from the gas if there is one, and otherwise the lowest, preferring those without side reactions. Each saddle has a negative curvature in DFT, and was followed down on both sides. A lower path, or another reaction altogether, may exist. Any barrier between the gas and the path's start wasn't searched for in DFT.", "clusters": "A value “on a cluster” is the slab's in HSE06-D3(BJ), plus the named method's less HSE06-D3(BJ)'s on C2H15O7SiTa, which is cut from each structure around the reacting atoms, with H on its 7 cut bonds. A gas is its own cluster. Those runs are PySCF's, all-electron and scalar-relativistic (X2C), with density fitting and no counterpoise correction. The functionals are in x2c-TZVPPall with added diffuse functions, and the VV10 and rVV10 terms are evaluated on densities that were converged without them. Whatever the cluster leaves out, such as most of a molecule's binding by dispersion, stays the hybrid's. As a test of the cut, the change from r²SCAN+rVV10 to HSE06-D3(BJ) in the barrier differs by 0.07 eV between cluster and slab, or 20% of that value. In six other cases, ωB97M-V's values on a cluster lay a mean 0.07 eV (6%) from its values on the whole slab in our DFT code, mostly binding more, and 0.19 eV (25%) for one adsorption.", "zero_point_terms": "They are harmonic, from the vibrations of 19 atoms at and around the reacting bonds, with all the others held. Each is for r²SCAN+rVV10's own states, and needn't suit a method whose value is between others. DFT's are from central differences of 0.03 Å, which soften the turning of an X–H, so that a free H₂'s or HF's reads up to about 200i cm⁻¹. "}, "known_errors": ["This sort of step missed our check against measurements. Against 4 measured apparent activation energies, of silanes with silica's OH and of water with Al–CH₃, with zero-point terms added, r²SCAN+rVV10 was off by 0.27 eV on average (31% of their mean size), and too low in 2. On the same structures the error was 0.26 eV (30%) in HSE06-D3(BJ), 0.28 eV (33%) in rev-vdW-DF2, 0.48 eV (56%) in RPBE. Of 5 differences over 0.3 eV between those cases, r²SCAN+rVV10 had the right sign in 3, and was off by 0.45 eV (55%) on average. One reference was measured in supercritical CO₂, and one is our slope through two measured rates. No barrier of a metal precursor, or on a nitride, was checked. As a rough test of energies, one molecule's ligand exchanges in r²SCAN+rVV10 released this share of a whole cycle's measured heat, which includes the film's condensation: 72% for Al₂O₃. These checks, and any counts of repeated searches, are from calculations in our DFT code, another code. On our DFT code's structures for 81 cases, VASP's barriers and energies differed from that code's by a mean 0.016 eV in r²SCAN+rVV10 (1.4% of their mean size), by 0.009 eV or less in HSE06-D3(BJ) and RPBE (under 1%), and by 0.031 eV in rev-vdW-DF2 (3%). In the 38 quickest of 64 cases that were repeated whole, r²SCAN+rVV10's values differed by a median 0.013 eV (1%). But three of those searches ended with another path or site, and had values up to fourfold, or 1.5 eV, apart.", "In 97 random steps of this kind, searched with one potential, a second search with twice the tries found a path more than 0.1 eV lower, or one with no barrier, in 16, where barriers averaged 0.9 eV. Three slower ones hadn't ended, and neither search can find a mechanism that wasn't among its routes.", "In our DFT code, a finer k-mesh moved barriers and reaction energies by under 0.01 eV on average (under 1%), and by 0.17 eV at most.", "Energies are electronic ones, extrapolated to no smearing, with no zero-point, thermal or entropy terms and no spin–orbit coupling. They hold for this slab and coverage, and the slab's size wasn't varied for this case."], "doubts": ["Some of these results are doubtful; see the notes after them."], "reacting_bonds": {"site_and_mechanism": "at the grafted Ta, with the molecule's proton passed on by an OH bonded to one Si and one Ta", "bonds_to_form": ["Ta112–O145", "H146–O104", "H108–O131"], "bonds_to_break": ["O145–H146", "O104–H108"], "bonds_free_to_break_or_stay": ["Ta112–O131"]}, "outcome": "One saddle was found on the path. The path's largest rise is from the adsorbed complex to the products apart.", "values": [{"quantity": "barrier", "definition": "The energy of the saddle less that of the adsorbed complex. The path itself starts 0.17 eV above the latter, and no barrier between those two was calculated.", "eV": {"r²SCAN+rVV10": 0.32, "HSE06-D3(BJ)": 0.28, "rev-vdW-DF2": 0.3, "RPBE": 0.2, "ωB97M-V on a cluster": 0.37}, "agreement": "The slab's 3 methods with dispersion span 0.04 eV, or 12% of r²SCAN+rVV10's value.", "zero_point_term_to_add_eV": {"r²SCAN+rVV10": -0.08}}, {"quantity": "saddle's energy from the gas", "definition": "The energy of the saddle less that of the reactants apart. It's negative where the saddle lies below the gas's level.", "eV": {"r²SCAN+rVV10": -0.57, "HSE06-D3(BJ)": -0.53, "rev-vdW-DF2": -0.52, "RPBE": -0.15, "ωB97M-V on a cluster": -0.44}, "agreement": "The slab's 3 methods with dispersion agree on the sign, and span 0.05 eV, or 9% of r²SCAN+rVV10's value. RPBE, without dispersion, has the same sign as r²SCAN+rVV10.", "zero_point_term_to_add_eV": {"r²SCAN+rVV10": 0.03}}, {"quantity": "reverse barrier", "definition": "The energy of the saddle less that of the path's end.", "eV": {"r²SCAN+rVV10": 0.04, "HSE06-D3(BJ)": 0.06, "rev-vdW-DF2": 0.02, "RPBE": 0.12, "ωB97M-V on a cluster": 0.11}, "agreement": "The slab's 3 methods with dispersion span 0.04 eV.", "zero_point_term_to_add_eV": {"r²SCAN+rVV10": -0.07}}, {"quantity": "largest rise", "definition": "Each method's own largest rise from one state to a later one, between the reactants and the products, among the states that it calculated. In r²SCAN+rVV10 it's from the adsorbed complex to the products apart.", "eV": {"r²SCAN+rVV10": 1.57, "HSE06-D3(BJ)": 1.34, "rev-vdW-DF2": 1.44, "RPBE": 0.32, "ωB97M-V on a cluster": 1.45}, "agreement": "The slab's 3 methods with dispersion span 0.23 eV, or 15% of r²SCAN+rVV10's value.", "zero_point_term_to_add_eV": {"r²SCAN+rVV10": -0.08}}, {"quantity": "adsorption energy", "definition": "The energy of the adsorbed complex less that of the reactants apart. It's negative where the gas binds, before it reacts. Only places near the reacting sites were searched.", "eV": {"r²SCAN+rVV10": -0.9, "HSE06-D3(BJ)": -0.82, "rev-vdW-DF2": -0.82, "RPBE": -0.35, "ωB97M-V on a cluster": -0.8}, "agreement": "The slab's 3 methods with dispersion agree on the sign, and span 0.08 eV, or 9% of r²SCAN+rVV10's value. RPBE, without dispersion, has the same sign as r²SCAN+rVV10.", "zero_point_term_to_add_eV": {"r²SCAN+rVV10": 0.11}}, {"quantity": "reaction energy", "definition": "The energy of the products apart less that of the reactants apart. It's negative where the step releases energy. The surface after was relaxed from this path's end, and may not be in its lowest form.", "eV": {"r²SCAN+rVV10": 0.67, "HSE06-D3(BJ)": 0.52, "rev-vdW-DF2": 0.62, "RPBE": -0.03, "ωB97M-V on a cluster": 0.65}, "agreement": "The slab's 3 methods with dispersion agree on the sign, and span 0.15 eV, or 22% of r²SCAN+rVV10's value.", "zero_point_term_to_add_eV": {"r²SCAN+rVV10": 0.03}}, {"quantity": "reaction energy to the lowest product found", "definition": "The same equation's energy, to the lowest product of a separate search over sites and conformers, which a learned potential proposed and DFT relaxed. No path to that product was calculated. This case's series take this value. Its route or site, before it relaxed: at the grafted Ta, with the molecule's proton passed on by an OH bonded to one Si. In it O97 is bonded to H146 and Si73; Ta112 is bonded to O115, O123, O131, O98, O145 and O104; O145 is bonded to H147 and Ta112; H146 is bonded to O97.", "eV": {"r²SCAN+rVV10": 0.09, "HSE06-D3(BJ)": 0.08, "rev-vdW-DF2": 0.11, "RPBE": -0.22}, "agreement": "The slab's 3 methods with dispersion agree on the sign, and span 0.03 eV. RPBE, without dispersion, has the opposite sign to r²SCAN+rVV10."}, {"quantity": "reaction energy before anything leaves", "definition": "The energy of the path's end less that of the reactants apart.", "eV": {"r²SCAN+rVV10": -0.61, "HSE06-D3(BJ)": -0.59, "rev-vdW-DF2": -0.54, "RPBE": -0.27, "ωB97M-V on a cluster": -0.54}, "agreement": "The slab's 3 methods with dispersion agree on the sign, and span 0.07 eV, or 11% of r²SCAN+rVV10's value. RPBE, without dispersion, has the same sign as r²SCAN+rVV10.", "zero_point_term_to_add_eV": {"r²SCAN+rVV10": 0.1}}, {"quantity": "desorption energy of what leaves", "definition": "The energy of the products apart less that of the path's end. It includes the surface's relaxation afterwards, and no barrier to it was searched for.", "eV": {"r²SCAN+rVV10": 1.28, "HSE06-D3(BJ)": 1.11, "rev-vdW-DF2": 1.16, "RPBE": 0.24, "ωB97M-V on a cluster": 1.19}, "agreement": "The slab's 3 methods with dispersion agree on the sign, and span 0.17 eV, or 13% of r²SCAN+rVV10's value. RPBE, without dispersion, has the same sign as r²SCAN+rVV10.", "zero_point_term_to_add_eV": {"r²SCAN+rVV10": -0.06}}], "rate_constants": {"about": "log₁₀ of rates in s⁻¹ over one saddle at one site, by harmonic transition-state theory. Each takes its method's energies, and r²SCAN+rVV10's quantum vibrations of the atoms that the zero-point terms cover, with those under 50 cm⁻¹ raised to that. The spread is that of the methods with dispersion. It isn't the whole error, since tunnelling, other paths, anharmonic motion and the other atoms' entropy are left out. None is given where a barrier is too low for the theory, or from a molecule that the method binds by under 3kT. They haven't been checked against measurements, and aren't rates of growth or etching.", "tables": [{"of": "From the gas over the saddle. It's for a free site and an ideal gas at 1 Torr, and holds while adsorbed molecules mostly desorb again. None is given where they would mostly fill the site. The products lie above this saddle, so the whole step can be far slower.", "rates": [{"celsius": 400, "log10_per_second": {"r²SCAN+rVV10": null, "HSE06-D3(BJ)": null, "rev-vdW-DF2": null, "RPBE": 2.6, "ωB97M-V on a cluster": 4.7}}]}, {"of": "From the adsorbed complex over the saddle. The molecule can desorb instead, so this doesn't rank gases by how readily they react. The products lie above this saddle, so the whole step can be far slower.", "rates": [{"celsius": 100, "log10_per_second": {"r²SCAN+rVV10": 9.2, "HSE06-D3(BJ)": 9.8, "rev-vdW-DF2": 9.5, "RPBE": 10.9, "ωB97M-V on a cluster": 8.6}, "spread_in_decades": 1.2}, {"celsius": 200, "log10_per_second": {"r²SCAN+rVV10": 9.9, "HSE06-D3(BJ)": 10.3, "rev-vdW-DF2": 10.1, "RPBE": 11.2, "ωB97M-V on a cluster": 9.4}, "spread_in_decades": 0.9}, {"celsius": 300, "log10_per_second": {"r²SCAN+rVV10": 10.3, "HSE06-D3(BJ)": 10.6, "rev-vdW-DF2": 10.5, "RPBE": 11.4, "ωB97M-V on a cluster": 9.9}, "spread_in_decades": 0.7}, {"celsius": 400, "log10_per_second": {"r²SCAN+rVV10": 10.6, "HSE06-D3(BJ)": 10.9, "rev-vdW-DF2": 10.7, "RPBE": 11.5, "ωB97M-V on a cluster": 10.3}, "spread_in_decades": 0.6}]}]}, "notes": ["HSE06-D3(BJ)'s exact exchange is on VASP's coarser grid (PRECFOCK = Fast). "], "states": {"about": "All of these are r²SCAN+rVV10's, unless a key names another method. An atom's number is its place in the cell, and a bonded neighbour is any atom within about 1.3 times the sum of the covalent radii, which at a saddle can be a mere contact. Energies count from the surface before the step, with any arriving gas far away. An imaginary wavenumber is from DFT's curvature along a direction that the optimiser's model gave, so its size is roughly a lower limit. Stiff vibrations are the harmonic ones above 1300 cm⁻¹, of the atoms around the reacting bonds alone. A slab's gap and edges are those of the whole thin slab at its k-points, surface states and underside included, so they aren't the material's own. Where a molecule has no bound empty level, its LUMO is a state of its box. The dipole is the whole cell's, and is positive where its positive end is on top. Bader's charges are from VASP's smooth valence density, in basins that critic2 found, and in tests lay up to 0.23 e from those of our DFT code (about 6% of Si's, and 10% of H's). ", "in_order": [{"state": "the surface before the step", "is": "a minimum", "lengths_Å": {"H108–O131": 3.69, "O104–H108": 0.97, "Ta112–O131": 1.95}, "bonded_neighbours_Å": {"O104": "H108 0.97, Si81 1.67, Ta112 2.39", "H108": "O104 0.97", "Ta112": "O115 1.85, O139 1.91, O131 1.95, O98 1.96, O123 2.01, O104 2.39", "O131": "C130 1.43, Ta112 1.95"}, "bader_charges_e": {"O104": -1.47, "H108": 0.68, "Ta112": 2.95, "O131": -1.18}, "gap_eV": {"r²SCAN+rVV10": 5.05, "HSE06-D3(BJ)": 6.18}, "band_edges_from_the_vacuum_eV": {"r²SCAN+rVV10": {"highest_filled": -6.57, "lowest_empty": -1.52}, "HSE06-D3(BJ)": {"highest_filled": -7.38, "lowest_empty": -1.2}}, "dipole_e_Å": 0.42}, {"state": "the arriving gas", "is": "a molecule of H₂O", "lengths_Å": {"O145–H146": 0.96}, "stiff_vibrations_per_cm": [1629, 3778, 3882], "bonded_neighbours_Å": {"O145": "H146 0.96, H147 0.96", "H146": "O145 0.96"}, "bader_charges_e": {"O145": -1.25, "H146": 0.62}, "homo_lumo_gap_eV": {"r²SCAN+rVV10": 7.19, "HSE06-D3(BJ)": 7.95}}, {"state": "the adsorbed complex", "is": "a minimum off the path, the lowest that was found with the gas whole, which may lie at another site", "energy_eV": -0.9, "lengths_Å": {"O145–H146": 0.97, "O145–H108": 1.56, "H147–O97": 1.74}, "bonded_neighbours_Å": {"O97": "H101 1.01, Si73 1.62", "H108": "O104 1.02", "O145": "H146 0.97, H147 0.98", "H146": "O145 0.97", "H147": "O145 0.98"}, "bader_charges_e": {"O97": -1.51, "H108": 0.69, "O145": -1.32, "H146": 0.67, "H147": 0.67, "sum over the atoms from the gas": 0.02}, "gap_eV": {"r²SCAN+rVV10": 5.0, "HSE06-D3(BJ)": 6.12}, "dipole_e_Å": 0.45}, {"state": "the path's start", "is": "a minimum", "energy_eV": -0.72, "lengths_Å": {"Ta112–O145": 2.3, "H146–O104": 1.68, "H108–O131": 1.59, "O145–H146": 0.99, "O104–H108": 1.02, "Ta112–O131": 2.05}, "other_bonds_since_the_reactants": "O104–Ta112 parted"}, {"state": "the saddle", "is": "a saddle", "energy_eV": -0.57, "lengths_Å": {"Ta112–O145": 2.13, "H146–O104": 1.27, "H108–O131": 1.05, "O145–H146": 1.13, "O104–H108": 1.47, "Ta112–O131": 2.23}, "angles_deg": {"H146–O145–Ta112": 114, "O131–Ta112–O145": 81, "O145–H146–O104": 167, "H108–O104–H146": 82, "O104–H108–O131": 167, "Ta112–O131–H108": 108}, "bonded_neighbours_Å": {"O104": "Si81 1.59", "H108": "O131 1.05", "Ta112": "O123 1.85, O115 1.86, O139 1.91, O98 1.99, O145 2.13, O131 2.23", "O131": "H108 1.05, C130 1.46, Ta112 2.23", "O145": "H147 0.97, H146 1.13, Ta112 2.13", "H146": "O145 1.13"}, "bader_charges_e": {"O104": -1.5, "H108": 0.67, "Ta112": 2.97, "O131": -1.24, "O145": -1.35, "H146": 0.68}, "gap_eV": {"r²SCAN+rVV10": 5.23, "HSE06-D3(BJ)": 6.36}, "dipole_e_Å": 0.47, "other_bonds_since_the_reactants": "O104–Ta112 parted"}, {"state": "the path's end", "is": "a minimum", "energy_eV": -0.61, "lengths_Å": {"Ta112–O145": 2.03, "H146–O104": 1.05, "H108–O131": 1.0, "O145–H146": 1.42, "O104–H108": 1.69, "Ta112–O131": 2.3}, "bonded_neighbours_Å": {"O104": "H146 1.05, Si81 1.61", "H108": "O131 1.00", "Ta112": "O123 1.85, O115 1.88, O139 1.92, O98 2.01, O145 2.03, O131 2.30", "O131": "H108 1.00, C130 1.46, Ta112 2.30", "O145": "H147 0.97, Ta112 2.03", "H146": "O104 1.05"}, "bader_charges_e": {"O104": -1.52, "H108": 0.68, "Ta112": 2.98, "O131": -1.24, "O145": -1.31, "H146": 0.7}, "gap_eV": {"r²SCAN+rVV10": 5.24, "HSE06-D3(BJ)": 6.32}, "dipole_e_Å": 0.39, "other_bonds_since_the_reactants": "O104–Ta112 parted"}, {"state": "the surface after the step", "is": "a minimum", "lengths_Å": {"Ta112–O145": 1.98, "H146–O104": 1.0, "O145–H146": 1.59}, "stiff_vibrations_per_cm": [3009, 3647], "bonded_neighbours_Å": {"O104": "H146 1.00, Si81 1.59", "Ta112": "O123 1.87, O139 1.89, O115 1.90, O98 1.94, O145 1.98", "O145": "H147 0.97, Ta112 1.98", "H146": "O104 1.00"}, "bader_charges_e": {"O104": -1.54, "Ta112": 2.93, "O145": -1.32, "H146": 0.72}, "gap_eV": {"r²SCAN+rVV10": 5.21, "HSE06-D3(BJ)": 6.32}, "band_edges_from_the_vacuum_eV": {"r²SCAN+rVV10": {"highest_filled": -6.72, "lowest_empty": -1.52}, "HSE06-D3(BJ)": {"highest_filled": -7.51, "lowest_empty": -1.19}}, "dipole_e_Å": 0.22, "other_bonds_since_the_reactants": "O104–Ta112 parted"}, {"state": "the leaving gas", "is": "a molecule of C₂H₆O", "lengths_Å": {"H108–O131": 0.96}, "bonded_neighbours_Å": {"H108": "O131 0.96", "O131": "H108 0.96, C130 1.43"}, "bader_charges_e": {"H108": 0.61, "O131": -1.18}, "homo_lumo_gap_eV": {"r²SCAN+rVV10": 6.29, "HSE06-D3(BJ)": 6.94}}]}, "structures": {"about": "Positions in Å of the reacting groups and the atoms that hold them, with the vacuum along +z. The slab is periodic in its plane, so two bonded atoms may be printed a cell apart. The minima and saddles are r²SCAN+rVV10's.", "the path's start": "Si81 5.09 12.33 12.81; O98 1.27 11.26 13.83; O104 4.77 11.78 14.30; H108 4.00 12.29 14.72; Ta112 1.39 11.29 15.81; O115 -0.03 12.45 16.16; O123 0.52 9.63 15.95; C129 4.12 14.75 15.85; C130 3.15 13.75 16.45; O131 2.69 12.83 15.44; H132 5.02 14.26 15.47; H133 3.66 15.31 15.03; H134 4.42 15.47 16.61; H135 3.62 13.19 17.26; H136 2.28 14.26 16.87; O139 2.11 11.19 17.57; O145 3.21 9.97 15.37; H146 3.94 10.46 14.92; H147 3.09 9.17 14.83", "the saddle": "Si81 5.10 12.34 12.86; O98 1.27 11.17 13.93; O104 4.85 11.83 14.34; H108 3.70 12.52 14.94; Ta112 1.66 10.94 15.87; O115 0.29 12.06 16.45; O123 0.89 9.26 15.99; C129 4.11 14.80 15.90; C130 3.14 13.78 16.45; O131 2.81 12.80 15.43; H132 5.05 14.33 15.61; H133 3.69 15.31 15.03; H134 4.33 15.55 16.67; H135 3.56 13.24 17.32; H136 2.20 14.23 16.75; O139 2.59 10.92 17.54; O145 3.48 10.06 15.17; H146 4.20 10.80 14.72; H147 3.54 9.24 14.66", "the path's end": "Si81 5.12 12.35 12.83; O98 1.22 11.18 13.91; O104 4.95 11.86 14.36; H108 3.60 12.62 15.05; Ta112 1.66 10.79 15.82; O115 0.25 11.87 16.44; O123 0.91 9.10 15.87; C129 3.91 14.82 16.13; C130 2.96 13.74 16.58; O131 2.73 12.80 15.50; H132 4.89 14.40 15.87; H133 3.52 15.37 15.27; H134 4.07 15.54 16.95; H135 3.34 13.18 17.44; H136 1.98 14.14 16.84; O139 2.54 10.79 17.53; O145 3.44 10.09 15.12; H146 4.40 11.02 14.61; H147 3.55 9.26 14.64"}, "notes_on_the_results": {"doubts": ["This path's product lies 0.6 eV above the lowest that was found in r²SCAN+rVV10, so the rise to it is this path's alone, and the step's may be far lower."]}, "run_times": ["search for the lowest product with the learned potential PET-MAD and D3(BJ), 2 runs (147 to 153 atoms): 717 to 1,045 s each on 16 vCPUs (AMD EPYC).", "first guesses at the step's saddles with the learned potential PET-MAD and D3(BJ), 2 runs (147 to 153 atoms): 787 to 828 s each on 16 vCPUs (AMD EPYC).", "relaxations with a learned potential, and not DFT, 3 runs (138 to 147 atoms): 41 to 71 s each on one shared H100.", "checks of the proposed structures with the learned potential PET-MAD and D3(BJ), 3 runs (147 to 153 atoms): 60 to 645 s each on 8 vCPUs (AMD EPYC).", "search for the step's paths with the learned potential PET-MAD and D3(BJ) (147 atoms): 12,575 s on 16 vCPUs (AMD EPYC).", "searches for saddles and their ends with a learned potential, and not DFT, 3 runs (147 atoms): 50 to 676 s each on one shared H100.", "single points of a molecule or a capped cluster in HSE06-D3(BJ), ωB97M-V, r²SCAN+rVV10, in a triple-zeta basis, in PySCF, 4 runs (23 to 26 atoms): 212 to 1,138 s each on 16 vCPUs (AMD EPYC).", "single points of a molecule or a capped cluster in HSE06-D3(BJ), ωB97M-V, r²SCAN+rVV10, in a triple-zeta basis, in PySCF, 3 runs (3 to 17 atoms): 15 to 176 s each on 8 vCPUs (AMD EPYC, Intel Xeon)."]}